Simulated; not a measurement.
{"material": "amorphous SiO₂/largely crystalline HfO₂ with an oxide layer of 50% Mg and 50% Th", "family": "dipole layers between amorphous silica and largely crystalline hafnia", "design": {"dopant": "Th", "codopant": "Mg", "share": 50}, "added_cations_1e14_per_cm2": {"Mg": 3.63, "Th": 3.63}, "method": "Learned potentials made this structure. NEP89 quenched the two films, and PET-MAD relaxed them, and then, with every mass set to 25 u, melted the middle of the stack at 5000 K, held it at 3200 K for 4.5 ps, cooled it to 1400 K in 9 ps and then to 100 K, and relaxed it. r²SCAN at 500 eV (PAW, Γ point, dipole correction) then relaxed it for up to 12 steps, towards 0.12 eV/Å. Atoms tagged 0 stayed where the potentials put them, and those tagged 2 moved as one body. The undoped stacks' and crystalline oxides' values were calculated beforehand in the DFT code, with the same PAW files. A threshold shift is the vacuum step of a blank, which is the same stack with a layer of HfO₂, less this stack's.", "check_against_measurements": "This method missed its check: for six elements, differences between mean shifts were 0.32 V off, where 0.25 was allowed and predicting no change gives 0.44. That supports a large change's direction, and not its size. The other quantities are unchecked. No measured shift was compared for Th.", "limits": "There is no silicon channel, gate metal or fixed charge, and the layer was put at the interface by hand. The potentials have no explicit long-range electrostatics. PET-MAD's energies favour large dipoles more than r²SCAN's do, so it probably exaggerates differences between layers. The slab's free faces can set its gap. The melt's height is fixed by an assumed volume for each oxide, which the added thickness mostly repeats.", "note": "This is one small glass. Its step scatters from glass to glass by 0.6 to 1.2 V, depending on the layer, so only the mean of many is a prediction. A state's shares are as the DFT code divides it among the atoms, and another division would give other shares.", "zero_of_the_shifts": "The blank only adds HfO₂ to HfO₂, which should shift nothing, yet its vacuum step lies 0.26 ± 0.05 V from that of the stack with no layer, for an unknown cause. So the zero of these shifts is unsure by about that much, and those from the blank were mostly more negative than the measured ones.", "threshold_shift_of_all_cells_V": {"mean": -0.279, "standard_error": 0.066, "cells": 128, "mean_from_the_stack_with_no_layer": -0.014}, "r2SCAN": {"vacuum_step_hafnia_less_silica_eV": -0.494, "slab_gap_eV": 3.941, "highest_filled_state_shares": {"O": 0.96, "Si": 0.0, "Hf": 0.04, "Th": 0.0, "Mg": 0.0}, "lowest_empty_state_shares": {"O": 0.42, "Si": 0.02, "Hf": 0.26, "Th": 0.29, "Mg": 0.01}, "threshold_shift_V": -1.095, "largest_force_left_eV_per_angstrom": 0.079, "dopants": {"Mg": {"effective_coordination_number": 4.27, "oxygen_bond_angstrom": 2.012, "share_of_its_oxygens_on_Si": 0.59, "share_of_its_oxygens_on_Hf": 0.65}, "Th": {"effective_coordination_number": 5.67, "oxygen_bond_angstrom": 2.351, "share_of_its_oxygens_on_Si": 0.54, "share_of_its_oxygens_on_Hf": 0.58}}, "Si_O_Si_bridges": 37, "oxygens_on_one_Si": 22, "O_O_bonds": 0}, "structure_from_the_learned_potentials": {"cell_angstrom": [10.5, 10.5, 29.0], "elements": "O Si O O Si O O O O O O O Si Si O O Si Si O O Si O O O O O O Si Si O Si Si O Si Si Si O Si O O O Si Si O O O O O Si Si O O Si Si O O O O O O Si O O O O Si O O O O Si O O O O Hf O O Hf O O O O O O O Hf O O O O O O Hf O O O O Hf O O O Hf Hf O O Hf Hf O O O O O O O O Hf O Hf O Hf Hf O Hf O Hf O Hf O Hf Hf O Hf O O Hf O Hf Hf O O Hf O Hf O Th O Mg O Mg Th O O Mg O Th O O O Th O O O Mg", "tags": "11101010001001110000010010011111101100010101111100010010000101001011001012222211221111222121212211221211112221111112122212222121211121212221121111111111111111111111", "positions_angstrom": [[10.326, 6.622, 10.932], [3.488, 1.046, 13.555], [7.341, 3.301, 11.239], [10.174, 3.996, 5.296], [4.344, 2.436, 10.862], [6.128, 1.006, 5.774], [5.426, 1.54, 10.117], [4.032, 7.667, 8.397], [0.287, 7.834, 7.612], [8.171, 8.088, 7.961], [6.439, 2.768, 17.99], [9.475, 1.37, 5.687], [5.433, 10.312, 6.668], [3.158, 4.136, 9.606], [9.711, 8.859, 9.955], [9.594, 1.989, 11.869], [9.619, 8.668, 8.362], [2.504, 10.096, 6.93], [2.319, 4.42, 5.674], [2.261, 8.677, 6.128], [0.765, 8.012, 6.067], [7.0, 6.936, 10.061], [1.303, 0.606, 6.557], [10.314, 9.224, 5.456], [8.5, 8.242, 12.306], [5.412, 8.695, 6.35], [7.575, 3.194, 5.598], [10.44, 3.724, 16.36], [7.023, 4.303, 14.648], [4.152, 2.052, 12.421], [8.374, 9.893, 17.01], [8.113, 1.843, 11.353], [10.213, 4.214, 9.91], [4.936, 7.294, 7.093], [9.888, 5.091, 13.782], [0.536, 5.168, 10.928], [6.409, 2.52, 7.9], [6.594, 1.3, 8.961], [6.242, 6.45, 7.54], [0.305, 4.728, 12.476], [8.523, 5.543, 8.52], [9.805, 8.101, 11.356], [10.264, 0.127, 6.341], [7.947, 1.175, 9.81], [10.351, 3.785, 14.713], [3.64, 10.023, 12.971], [2.07, 5.094, 10.34], [4.789, 4.226, 16.1], [9.132, 2.937, 6.004], [0.816, 5.0, 5.928], [6.099, 10.469, 8.151], [4.609, 9.324, 10.387], [6.217, 2.586, 6.275], [9.75, 4.507, 8.394], [2.375, 8.105, 10.486], [9.269, 3.171, 7.608], [0.504, 5.069, 7.526], [4.152, 6.164, 6.216], [0.719, 6.55, 5.364], [4.235, 1.049, 15.043], [3.755, 4.588, 6.447], [0.089, 5.238, 16.882], [2.544, 9.824, 8.522], [3.454, 4.271, 8.011], [0.4, 8.8, 12.377], [7.463, 6.754, 8.533], [9.922, 6.57, 14.418], [7.23, 0.83, 12.314], [3.888, 0.28, 6.527], [4.923, 3.544, 5.948], [3.42, 8.765, 9.445], [9.679, 10.195, 7.804], [1.359, 2.348, 19.354], [2.892, 2.38, 21.684], [0.166, 2.372, 21.879], [4.296, 7.622, 22.174], [2.924, 0.624, 23.635], [8.176, 0.624, 23.636], [7.752, 4.23, 18.201], [8.221, 9.219, 18.498], [0.16, 5.869, 21.883], [8.17, 4.123, 23.65], [9.147, 3.698, 19.564], [6.866, 2.701, 14.929], [3.624, 1.937, 17.551], [1.776, 7.736, 19.52], [9.543, 4.119, 22.174], [2.92, 4.121, 23.645], [0.486, 0.617, 23.694], [9.573, 7.63, 20.07], [2.884, 5.866, 21.687], [7.352, 5.16, 16.03], [8.134, 5.867, 21.689], [5.281, 6.021, 16.898], [8.143, 2.383, 21.689], [0.167, 9.367, 21.875], [6.22, 7.914, 17.468], [4.468, 7.69, 19.999], [1.634, 2.372, 23.267], [8.173, 7.62, 23.64], [1.602, 10.225, 18.543], [5.732, 7.627, 23.704], [9.929, 9.014, 14.278], [10.081, 2.074, 18.741], [1.191, 9.36, 15.003], [6.215, 9.607, 14.167], [4.296, 4.123, 22.174], [6.885, 2.375, 23.271], [5.413, 9.371, 21.882], [2.741, 6.868, 13.222], [9.707, 0.574, 19.986], [8.591, 6.174, 18.246], [0.026, 7.928, 17.569], [4.059, 4.127, 20.008], [3.575, 6.292, 17.692], [0.482, 7.62, 23.699], [5.275, 2.416, 16.47], [5.736, 0.623, 23.697], [9.548, 7.618, 22.171], [5.729, 4.123, 23.703], [2.413, 8.496, 12.406], [4.302, 0.625, 22.17], [2.921, 7.62, 23.642], [6.88, 5.872, 23.274], [5.417, 2.376, 21.881], [10.334, 9.315, 19.085], [5.41, 5.875, 21.888], [3.232, 9.237, 19.314], [2.891, 9.37, 21.686], [3.162, 5.94, 19.569], [0.144, 6.336, 18.762], [4.948, 7.314, 15.347], [1.633, 9.367, 23.266], [1.953, 1.411, 13.928], [8.143, 9.37, 21.687], [3.252, 2.355, 19.514], [0.479, 4.119, 23.7], [9.553, 0.619, 22.169], [6.883, 9.372, 23.268], [3.999, 0.525, 20.003], [9.748, 0.263, 17.356], [1.629, 5.867, 23.271], [3.872, 9.56, 17.266], [5.462, 9.116, 16.029], [5.546, 7.129, 12.336], [2.032, 0.467, 16.367], [1.484, 5.037, 19.28], [7.415, 0.805, 14.329], [2.929, 2.557, 10.022], [9.203, 6.764, 16.339], [7.147, 7.461, 19.527], [8.649, 8.7, 15.878], [5.807, 4.854, 13.702], [0.058, 1.849, 13.474], [9.394, 0.381, 14.274], [6.657, 5.31, 11.577], [9.072, 3.116, 17.038], [6.204, 5.539, 18.708], [0.919, 2.497, 16.747], [6.223, 9.214, 11.952], [7.005, 0.132, 16.477], [8.274, 4.722, 13.545], [4.593, 4.129, 10.578], [4.465, 6.336, 13.774]]}, "structure_after_r2SCAN": {"cell_angstrom": [10.5, 10.5, 29.0], "elements": "O Si O O Si O O O O O O O Si Si O O Si Si O O Si O O O O O O Si Si O Si Si O Si Si Si O Si O O O Si Si O O O O O Si Si O O Si Si O O O O O O Si O O O O Si O O O O Si O O O O Hf O O Hf O O O O O O O Hf O O O O O O Hf O O O O Hf O O O Hf Hf O O Hf Hf O O O O O O O O Hf O Hf O Hf Hf O Hf O Hf O Hf O Hf Hf O Hf O O Hf O Hf Hf O O Hf O Hf O Th O Mg O Mg Th O O Mg O Th O O O Th O O O Mg", "tags": "11101010001001110000010010011111101100010101111100010010000101001011001012222211221111222121212211221211112221111112122212222121211121212221121111111111111111111111", "positions_angstrom": [[10.323, 6.446, 10.81], [3.604, 0.766, 13.422], [7.399, 3.091, 11.213], [10.174, 3.996, 5.296], [4.334, 2.355, 10.83], [6.128, 1.006, 5.774], [5.443, 1.512, 10.096], [4.032, 7.667, 8.397], [0.287, 7.834, 7.612], [8.171, 8.088, 7.961], [6.611, 2.316, 17.826], [9.475, 1.37, 5.687], [5.433, 10.312, 6.668], [3.199, 4.077, 9.59], [9.68, 8.778, 9.961], [9.647, 1.761, 11.835], [9.619, 8.668, 8.362], [2.504, 10.096, 6.93], [2.319, 4.42, 5.674], [2.261, 8.677, 6.128], [0.765, 8.012, 6.067], [7.035, 6.955, 10.064], [1.303, 0.606, 6.557], [10.314, 9.224, 5.456], [8.583, 7.931, 12.325], [5.412, 8.695, 6.35], [7.575, 3.194, 5.598], [10.625, 3.242, 16.19], [7.171, 3.916, 14.494], [4.143, 1.895, 12.358], [8.595, 9.443, 16.903], [8.168, 1.632, 11.302], [10.236, 4.089, 9.866], [4.936, 7.294, 7.093], [10.027, 4.717, 13.693], [0.595, 5.03, 10.859], [6.409, 2.52, 7.9], [6.594, 1.3, 8.961], [6.242, 6.45, 7.54], [0.447, 4.521, 12.375], [8.523, 5.543, 8.52], [9.829, 7.906, 11.288], [10.264, 0.127, 6.341], [7.98, 1.085, 9.728], [10.493, 3.357, 14.545], [3.857, 9.758, 12.832], [2.111, 5.05, 10.274], [4.906, 3.818, 15.968], [9.132, 2.937, 6.004], [0.816, 5.0, 5.928], [6.099, 10.469, 8.151], [4.762, 9.343, 10.233], [6.217, 2.586, 6.275], [9.75, 4.507, 8.394], [2.516, 8.173, 10.622], [9.269, 3.171, 7.608], [0.504, 5.069, 7.526], [4.152, 6.164, 6.216], [0.719, 6.55, 5.364], [4.363, 0.771, 14.879], [3.755, 4.588, 6.447], [0.317, 4.743, 16.716], [2.544, 9.824, 8.522], [3.454, 4.271, 8.011], [0.441, 8.561, 12.267], [7.463, 6.754, 8.533], [10.058, 6.186, 14.344], [7.308, 0.545, 12.2], [3.888, 0.28, 6.527], [4.923, 3.544, 5.948], [3.456, 8.784, 9.466], [9.679, 10.195, 7.804], [1.621, 1.73, 19.128], [3.182, 1.785, 21.476], [0.456, 1.777, 21.67], [4.586, 7.027, 21.966], [3.214, 0.028, 23.427], [8.465, 0.029, 23.427], [7.958, 3.729, 18.089], [8.484, 8.733, 18.376], [0.45, 5.274, 21.675], [8.46, 3.528, 23.441], [9.415, 3.194, 19.423], [7.002, 2.316, 14.762], [3.819, 1.412, 17.369], [2.017, 7.144, 19.346], [9.832, 3.524, 21.966], [3.21, 3.526, 23.436], [0.775, 0.022, 23.485], [9.837, 7.066, 19.888], [3.173, 5.271, 21.479], [7.504, 4.715, 15.901], [8.423, 5.271, 21.48], [5.51, 5.591, 16.745], [8.432, 1.787, 21.48], [0.456, 8.772, 21.667], [6.455, 7.458, 17.365], [4.731, 7.125, 19.816], [1.923, 1.776, 23.058], [8.462, 7.025, 23.431], [1.864, 9.627, 18.346], [6.021, 7.031, 23.496], [10.01, 8.589, 14.151], [10.316, 1.558, 18.588], [1.424, 8.89, 14.629], [6.367, 9.267, 14.068], [4.586, 3.528, 21.965], [7.174, 1.78, 23.063], [5.702, 8.776, 21.674], [2.836, 6.578, 13.154], [9.982, 0.027, 19.801], [8.818, 5.645, 18.104], [0.248, 7.397, 17.402], [4.328, 3.535, 19.793], [3.796, 5.898, 17.524], [0.771, 7.025, 23.491], [5.434, 2.028, 16.299], [6.026, 0.028, 23.488], [9.838, 7.023, 21.963], [6.018, 3.528, 23.494], [2.428, 8.308, 12.625], [4.591, 0.03, 21.962], [3.21, 7.024, 23.433], [7.17, 5.277, 23.066], [5.707, 1.78, 21.673], [10.6, 8.754, 18.936], [5.699, 5.279, 21.68], [3.491, 8.639, 19.091], [3.18, 8.775, 21.478], [3.428, 5.341, 19.367], [0.413, 5.78, 18.594], [5.199, 6.89, 15.209], [1.922, 8.772, 23.058], [2.047, 0.987, 13.803], [8.432, 8.775, 21.478], [3.51, 1.759, 19.346], [0.768, 3.523, 23.492], [9.842, 0.024, 21.96], [7.172, 8.776, 23.06], [4.272, -0.082, 19.787], [9.996, -0.221, 17.181], [1.918, 5.272, 23.062], [4.086, 9.092, 17.034], [5.732, 8.668, 15.913], [5.61, 6.828, 12.261], [2.259, 0.01, 16.227], [1.764, 4.443, 19.041], [7.559, 0.425, 14.207], [2.933, 2.5, 9.977], [9.398, 6.318, 16.25], [7.377, 6.969, 19.387], [8.798, 8.236, 15.779], [5.961, 4.518, 13.576], [0.154, 1.421, 13.384], [9.512, -0.04, 14.188], [6.806, 5.139, 11.505], [9.262, 2.646, 16.886], [6.413, 5.062, 18.558], [1.107, 2.01, 16.537], [6.252, 8.941, 11.824], [7.233, -0.305, 16.405], [8.424, 4.37, 13.436], [4.617, 4.042, 10.57], [4.544, 5.968, 13.666]]}, "run_times": ["melt and quench of 2 cells with the learned potential PET-MAD, 64 runs (164 atoms): 2,047 to 6,307 s each on 4 vCPUs (AMD EPYC, Intel Xeon).", "r²SCAN relaxation, 128 runs (164 atoms): 174 to 1,179 s each on 16 vCPUs (AMD EPYC, Intel Xeon).", "HSE06 single point, 4 runs (164 atoms): 700 to 747 s each on 16 vCPUs (AMD EPYC)."]}